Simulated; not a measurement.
{"formula": "Sc6BTe5", "space_group": "C2/m", "property": "electric field gradients and quadrupole couplings", "method": {"name": "r²SCAN", "program": "dft", "known_error": "In our tests on 74 crystals, none a known magnet or with a U, 83 quadrupole couplings lay typically 10% from the measured ones, but small ones can be far off, and in four salts with nearly degenerate d orbitals Fe's Mössbauer splittings were mostly 1.6 to 3 times too large."}, "notes": ["The gradients are for atoms at rest. Vzz is the tensor's principal value of largest size. A coupling is the size of eQVzz/h, for the isotope's tabulated quadrupole moment Q (Stone, IAEA, INDC(NDS)-0833, 2021). A site's number counts its element's sites in the structure's order.", "Spin–orbit coupling is left out, which can move the gradients at and beside Te. In our tests it moved some heavy elements' by next to nothing, and Bi's in Bi₂Se₃ by over half.", "The gradients are those of the magnetic state, whose order, uneven filling of the orbitals or slight distortion can give a site a gradient or an asymmetry that the structure's symmetry forbids. Where it makes a site's atoms differ, the largest is given. An NQR line leaves out the hyperfine field of that order, which would split it."], "caution": "The crystal's structure or ground state is in some doubt; see the notes after the results.", "values": {"sites": {"Sc1": {"Vzz_1e21_V_per_m2": -2.34, "asymmetry": 0.23, "isotope": "45Sc", "quadrupole_coupling_size_MHz": 12.4, "highest_NQR_line_MHz": 2.65}, "Sc2": {"Vzz_1e21_V_per_m2": -2.47, "asymmetry": 0.17, "isotope": "45Sc", "quadrupole_coupling_size_MHz": 13.2, "highest_NQR_line_MHz": 2.81}, "B": {"Vzz_1e21_V_per_m2": 0.06, "asymmetry": 0.58, "Vzz_axis": "at 82° to its shortest bond (to Sc)", "isotope": "11B", "quadrupole_coupling_size_MHz": 0.055, "highest_NQR_line_MHz": 0.029}, "Te1": {"Vzz_1e21_V_per_m2": -9.27, "asymmetry": 0.48}, "Te2": {"Vzz_1e21_V_per_m2": -6.66, "asymmetry": 0.06}, "Te3": {"Vzz_1e21_V_per_m2": -5.88, "asymmetry": 0.04}}}, "structure": {"cell": {"a": 7.108, "b": 12.303, "c": 7.024, "beta": 109.46}, "sites": [["Sc", "4i", 0.2011, 0, 0.78], ["Sc", "8j", 0.2072, 0.1375, 0.2113], ["B", "2a", 0, 0, 0], ["Te", "2d", 0, 0.5, 0.5], ["Te", "4g", 0, 0.3348, 0], ["Te", "4h", 0, 0.1766, 0.5]], "relaxed_in": "r²SCAN", "starting_structure": "a guess, made by putting other elements into another crystal's structure, and relaxing or resizing it with learned potentials"}, "ground_state": {"method": "r²SCAN", "program": "dft", "energy_above_hull_meV_per_atom": 0, "magnetic_order": "antiferromagnetic"}, "notes_on_the_results": {"notes": ["By Löwdin's projections, B's p orbital along the axis of Vzz holds 1.00 electrons, and the two across it 1.00 each on average. These counts move charge from anions to cations, so they compare only between sites with like neighbours, and to about 0.03 electron. In our tests an imbalance of under 0.2 electron followed the gradient poorly.", "At Sc1, Sc2, Te1, Te2 and Te3, a coarser mesh of k-points may change the gradient by up to a quarter, or by 0.04 × 10²¹ V/m² where it is small.", "The remaining notes are on the crystal's structure and ground state.", "DFT often gives a metal weak moments that the real one lacks, so this one's may not be real."]}, "run_times": {"this_property": ["r²SCAN single point with electric field gradients, 2 runs (24 atoms, spin-polarised): 69 s (144 k-points) and 78 s (384 k-points) on 16 vCPUs (AMD EPYC).", "r²SCAN single point (24 atoms, 144 k-points, spin-polarised): 88 s on 16 vCPUs (AMD EPYC).", "Together these used 63 vCPU-minutes."]}}